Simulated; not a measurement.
{"formula": "C9H8BrNO2", "space_group": "P-1", "property": "orbital make-up of the electronic states", "method": {"name": "r²SCAN+rVV10, with Löwdin's projections of the states", "program": "our DFT code", "known_error": "In our tests on 61 crystals, our DFT code and VASP agreed within 0.05 eV on a centre and 1 point on a share nine times in ten, but another choice of orbitals often changes a share by 10 to 60% of itself, and typically moves a centre by 0.1 eV, or by 0.3 for an early metal's d and 0.7 for a metal's p."}, "notes": ["Our DFT code projects the states on free atoms' orbitals, made orthogonal by Löwdin's method, and our own script averages over energy, so counts and shares are approximate.", "A shell's centre is the mean energy of the middle 80% of its filled states, over all its element's atoms, and its marks are the means around their 10% and 90% points. Its count includes its share of the bonds, so a formally empty shell has one too.", "What a shell has below the lowest energy that is counted, as in the 2s bands of N, O and F, is left out, so its count can be short.", "Energies are from the valence-band top, and states are counted down to −12 eV. A shell may have gaps between its marks, so its centre is a mean and needn't be a level. Weight in a distant band can pull a mark far out, and the centre too.", "The shares of the highest filled and the lowest empty state are means over any states that are degenerate with them. Those within 0.3 eV can differ, since a flatter band nearby can outweigh that state.", "The rest of the states lies in shells that aren't named, such as most elements' outer s, or in no orbital, as between the atoms.", "These states are calculated without spin–orbit coupling, which would split Br 4p."], "caution": "The crystal's structure or ground state is in some doubt; see the notes after the results.", "structure": {"cell": {"a": 6.844, "b": 6.886, "c": 9.593, "alpha": 102.87, "beta": 95.34, "gamma": 104.39}, "sites": [["C", "2i", 0.0033, 0.2759, 0.0615], ["C", "2i", 0.0317, 0.6863, 0.6839], ["C", "2i", 0.0944, 0.8651, 0.2844], ["C", "2i", 0.0889, 0.3236, 0.2083], ["C", "2i", 0.105, 0.2293, 0.8123], ["C", "2i", 0.1441, 0.2882, 0.9584], ["C", "2i", 0.211, 0.7762, 0.9731], ["C", "2i", 0.2428, 0.7404, 0.7221], ["C", "2i", 0.3325, 0.7842, 0.866], ["H", "2i", 0.0383, 0.3466, 0.428], ["H", "2i", 0.0754, 0.9376, 0.3931], ["H", "2i", 0.1771, 0.7501, 0.2924], ["H", "2i", 0.1898, 0.9837, 0.2426], ["H", "2i", 0.2539, 0.3703, 0.2383], ["H", "2i", 0.285, 0.803, 0.0828], ["H", "2i", 0.3037, 0.3554, 1.0058], ["H", "2i", 0.4969, 0.8223, 0.8941], ["O", "2i", 0.2546, 0.2346, 0.6069], ["O", "2i", 0.4575, 0.3327, 0.8114], ["N", "2i", 0.2842, 0.268, 0.7399], ["Br", "2i", 0.4124, 0.7486, 0.5779]], "relaxed_in": "r²SCAN+rVV10", "starting_structure": "a measured one from the Crystallography Open Database"}, "values": {"filled_shells": {"C 2p": {"electrons_per_atom": 2.8, "centre_eV": -4.68, "lower_mark_eV": -8.9, "upper_mark_eV": -1.1}, "H 1s": {"electrons_per_atom": 0.7, "centre_eV": -5.31, "lower_mark_eV": -9.0, "upper_mark_eV": -3.0}, "O 2p": {"electrons_per_atom": 4.4, "centre_eV": -3.52, "lower_mark_eV": -8.3, "upper_mark_eV": -1.2}, "N 2p": {"electrons_per_atom": 1.9, "centre_eV": -7.84, "lower_mark_eV": -8.5, "upper_mark_eV": -5.9}, "Br 4p": {"electrons_per_atom": 5.0, "centre_eV": -2.22, "lower_mark_eV": -5.4, "upper_mark_eV": -0.8}}, "shares_within_0.3_eV_of_the_valence_band_top_percent": {"C 2p": 65, "Br 4p": 25, "O 2p": 6, "H 1s": 2, "N 2p": 1, "the rest": 1}, "shares_within_0.3_eV_of_the_conduction_band_bottom_percent": {"C 2p": 42, "O 2p": 34, "N 2p": 19, "Br 4p": 1, "H 1s": 1, "the rest": 3}, "shares_of_the_highest_filled_state_percent": {"C 2p": 60, "Br 4p": 34, "O 2p": 3, "H 1s": 2}, "shares_of_the_lowest_empty_state_percent": {"C 2p": 44, "O 2p": 34, "N 2p": 18, "H 1s": 1, "the rest": 3}}, "ground_state": {"method": "r²SCAN+rVV10", "program": "our DFT code", "energy_above_hull_meV_per_atom": 425, "magnetic_order": "none"}, "notes_on_the_results": {"notes": ["The remaining notes are on the crystal's structure and ground state.", "Its volume ends 9% smaller and its cell's b ends 7% shorter than in the measured structure from which it began. The calculation leaves out thermal and zero-point expansion.", "In our tests on crystals of molecules, so narrow a gap in r²SCAN+rVV10 was typically 25 to 40% narrower than HSE06's, which may itself be too narrow."]}, "run_times": {"this_property": ["Our DFT code, r²SCAN+rVV10 single point with density of states (42 atoms, 48 k-points, 486-point k-mesh for the density of states): 97 s on 16 vCPUs (AMD EPYC)."]}}